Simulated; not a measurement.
{"series": "Guests making the same hops into vacancies of amorphous Ni₅₀Ta₅₀, in which only the guest changes", "guest": "Ti", "host": "amorphous Ni₅₀Ta₅₀", "what": "One Ti atom on a site of Ni or Ta, hopping into a vacancy of that site's element beside it. A real glass needn't diffuse by vacancies, which can close up, above all when it's warm.", "method": "Plane-wave PAW DFT in our DFT code, in neutral cells at the host's own lattice, with a Gaussian smearing of 0.1 eV and no vibrational terms. r²SCAN relaxed the atoms to about 0.025 eV/Å, and ran climbing-image elastic bands to 0.06, at the one k-point (¼, ¼, ¼) and without the program's default test that a top has only one unstable direction. Its energies are single points with a search for lower electronic states, on a shifted 2×2×2 mesh, with a smooth cutoff centred on 510 eV, and are extrapolated to no smearing. PBEsol and RPBE have the same structures, scaled to the host's volume in that functional, with no relaxation or search of their own, so a very low barrier can come out negative. They start from r²SCAN's state, or for a foreign guest from V to Ni afresh, with a moment on it.", "search": "The learned potential PET-MAD-S 1.6 tried 96 random vacancies, each with up to three of its nearest like atoms. 76 stayed open at both ends of a hop with a barrier, and each took its easiest such hop. r²SCAN ran 12 of them for the host's own atom, and these are among those that it confirmed. So they aren't a fair sample of all its sites, and probably favour that atom over a guest. A guest starts from that atom's band. The potential also relaxed three bowed paths for it, and r²SCAN ran the lowest that went another way, if that was about as low. Other neighbours' hops, and the vacancy's way back round the guest, weren't tried.", "definitions": "The substitution energy is that of exchanging a host atom for the guest, with both elements as reservoirs. It and the binding count from any lower state to which the host relaxed once its atom was put back (host_settled_by_eV). A vacancy's formation energy is against its own element too. The binding is positive where the guest makes the vacancy cheaper to form. The barrier is the path's top over its start. The activation over the host's own atom is the guest's barrier, less that atom's on the same hop and less the binding. An element's reference is its crystal, relaxed in each functional: hexagonal close-packed Ti; face-centred cubic Ni (μB an atom: 0.7 in r²SCAN, 0.6 in PBEsol, 0.7 in RPBE); body-centred cubic Ta. A rate is (kT/h) exp(−barrier/kT), with that prefactor assumed, for a guest that is already at the start. It ignores the hop back, and so is no rate of diffusion. Neighbours lie within 0.45 Å of the sum of the two covalent radii. Charges and volumes are Bader's, and are null where the program warned of unstable basins at or beside the guest, and for Be, whose charges proved erratic. Moments are Hirshfeld's, and in a host that is otherwise no magnet a small one on the cell alone may be an artefact. atoms_near lists those within 3.6 Å of the guest, by their x, y and z from it in Å. band is at the one k-point, and gives each image's distance of the guest from its start in Å, and its energy in eV. Of the other bands, an unfinished one was usually stopped as too high, so its top is no saddle, and one to no well ends under 0.05 eV below its top. band's_warnings are the program's own codes. estimated_change_at_a_relaxed_volume_eV comes from the pressures and the bulk modulus, and isn't included in any value.", "lab_check": "This missed its check. In 14 cases in glasses of metals alone, changes between guests in the main method's mean activation over the host's own atom were set against those in measured activation energies of diffusion (Hahn et al., 1987; Dörner and Mehrer, 1991; Sharma et al., 1994; Faupel et al., 2003). They were off by a mean of 0.28 eV, or 99% of their measured size, and 3 of the 6 over 0.3 eV had the right sign. No barrier, binding, substitution energy or vacancy's energy was checked by itself.", "known_errors": "Sites differ, and one guest's barriers in one host scatter by a median 60% of their mean. A missed path leaves a barrier too high. Twice as many bowed paths from another seed moved 48 barriers by a mean of 0.000 eV (0.0% of their mean size). Going from the one k-point to the mesh moved 1309 barriers of voids and vacancies by a mean of 0.05 eV (5% of their mean size), and a 3×3×3 mesh then moved 16 voids' barriers by a mean of 0.02 eV (1% of their mean size). VASP's r²SCAN, on the same structures, differed from 23 barriers by a mean of 0.005 eV (0.5% of their mean size). The test of a top's order left 13 voids' barriers unchanged, 12 of them in metallic glasses. Three more, in trial cells of nitrides, gave no comparison, as the repeat found a lower start. No larger cell was tried.", "the_host": {"cells": "3 periodic cells with no surface, chosen from four or five for a low energy and no strong Bragg peak, though so small a cell can be partly ordered or demixed. Learned potentials quenched them from the melt (NEP89, under 1 GPa, at about 2 and 8 K/ps). The learned PET-MAD-S 1.6 annealed each briefly and kept whichever of 450 or more local disturbances, swaps of unlike atoms among them, lowered it, and r²SCAN relaxed it to about zero stress. Such a glass can still settle further, and a deposited film can be more porous, less pure or crystalline.", "atoms_in_a_cell": {"Ni": 50, "Ta": 50}, "in_r²SCAN_without_spin": {"density_g_cm3": 13.91, "one_cell's_rough_bulk_modulus_GPa": 230, "states_at_the_Fermi_level_per_eV_and_atom": 0.83, "mean_Bader_charges_e": {"Ni": -0.81, "Ta": 0.81}}}, "over_the_hops": {"on_Ni_sites": {"substitution_energy_eV": {"count": 2, "mean": {"r²SCAN": 0.53, "PBEsol": 0.54, "RPBE": 0.52}, "r²SCAN's_range": [0.29, 0.77], "r²SCAN's_standard_error": 0.24, "methods'_agreement_beyond_0.05_eV": {"on_each_member's_sign": {"agree": 2, "disagree": 0}, "on_each_pair's_order": {"agree": 1, "disagree": 0}}}, "binding_to_the_vacancy_eV": {"count": 2, "mean": {"r²SCAN": 0.06, "PBEsol": 0.1, "RPBE": 0.06}, "r²SCAN's_range": [0.03, 0.09], "r²SCAN's_standard_error": 0.03, "methods'_agreement_beyond_0.05_eV": {"on_each_member's_sign": {"agree": 1, "disagree": 0, "too_close_to_tell": 1}, "on_each_pair's_order": {"agree": 0, "disagree": 0, "too_close_to_tell": 1}}}, "barrier_eV": {"count": 1, "mean": {"r²SCAN": 2.76, "PBEsol": 2.76, "RPBE": 2.59}, "methods'_agreement_beyond_0.05_eV": {"on_each_member's_sign": {"agree": 1, "disagree": 0}}}, "activation_over_the_host's_own_atom_eV": {"count": 1, "mean": {"r²SCAN": 0.61, "PBEsol": 0.57, "RPBE": 0.66}, "methods'_agreement_beyond_0.05_eV": {"on_each_member's_sign": {"agree": 1, "disagree": 0}}}}, "on_Ta_sites": {"substitution_energy_eV": {"count": 2, "mean": {"r²SCAN": -0.37, "PBEsol": -0.38, "RPBE": -0.34}, "r²SCAN's_range": [-0.38, -0.37], "r²SCAN's_standard_error": 0.01, "methods'_agreement_beyond_0.05_eV": {"on_each_member's_sign": {"agree": 2, "disagree": 0}, "on_each_pair's_order": {"agree": 0, "disagree": 0, "too_close_to_tell": 1}}}, "binding_to_the_vacancy_eV": {"count": 2, "mean": {"r²SCAN": 0.09, "PBEsol": 0.08, "RPBE": 0.1}, "r²SCAN's_range": [0.03, 0.16], "r²SCAN's_standard_error": 0.07, "methods'_agreement_beyond_0.05_eV": {"on_each_member's_sign": {"agree": 1, "disagree": 0, "too_close_to_tell": 1}, "on_each_pair's_order": {"agree": 1, "disagree": 0}}}, "barrier_eV": {"count": 2, "mean": {"r²SCAN": 0.13, "PBEsol": 0.08, "RPBE": 0.12}, "r²SCAN's_range": [0.1, 0.16], "r²SCAN's_standard_error": 0.03, "methods'_agreement_beyond_0.05_eV": {"on_each_member's_sign": {"agree": 2, "disagree": 0}, "on_each_pair's_order": {"agree": 0, "disagree": 0, "too_close_to_tell": 1}}}, "activation_over_the_host's_own_atom_eV": {"count": 2, "mean": {"r²SCAN": -0.16, "PBEsol": -0.13, "RPBE": -0.19}, "r²SCAN's_range": [-0.21, -0.11], "r²SCAN's_standard_error": 0.05, "methods'_agreement_beyond_0.05_eV": {"on_each_member's_sign": {"agree": 2, "disagree": 0}, "on_each_pair's_order": {"agree": 1, "disagree": 0}}}}}, "hops": [{"hop": 1, "cell": 1, "between_sites_of": "Ni", "no_barrier": "From both sites the guest relaxed to within 1 Å of one place, so it makes no hop between them.", "substitution_energy_eV": {"r²SCAN": 0.77, "PBEsol": 0.76, "RPBE": 0.72}, "binding_to_the_vacancy_eV": {"r²SCAN": 0.09, "PBEsol": 0.13, "RPBE": 0.07}, "barrier_of_the_host's_own_atom_eV": {"r²SCAN": 0.93, "PBEsol": 0.86, "RPBE": 0.83}, "vacancy's_formation_energy_with_no_guest_eV": {"r²SCAN": 1.58, "PBEsol": 1.68, "RPBE": 1.55}, "in_r²SCAN": {"with_no_vacancy": {"distance_from_the_site_Å": 0.2, "neighbours": {"Ni": {"count": 3, "shortest_Å": 2.33, "mean_Å": 2.62}, "Ta": {"count": 9, "shortest_Å": 2.63, "mean_Å": 2.85}}, "charge_e": 0.97, "volume_Å³": 10.3, "moment_μB": 0.0}, "at_the_start": {"neighbours": {"Ni": {"count": 1, "shortest_Å": 2.77, "mean_Å": 2.77}, "Ta": {"count": 11, "shortest_Å": 2.56, "mean_Å": 3.04}}, "charge_e": 0.82, "volume_Å³": 11.9, "moment_μB": 0.0, "atoms_near": "Ta 0.12 -2.40 0.87; Ta 0.18 1.11 -2.31; Ta -2.14 -0.24 1.57; Ni -0.32 1.57 2.25; Ta -1.81 2.14 -0.01; Ta 1.58 -1.47 -1.96; Ta 2.62 1.01 -0.79; Ta 2.04 0.38 2.15; Ta 1.11 2.80 0.33; Ni 3.09 -1.35 0.37; Ni -0.02 -3.26 -1.46"}}}, {"hop": 2, "cell": 1, "between_sites_of": "Ni", "doubts": ["Some of these results are doubtful; see the notes after them."], "barrier_eV": {"r²SCAN": 2.76, "PBEsol": 2.76, "RPBE": 2.59}, "end_over_start_eV": {"r²SCAN": 2.74, "PBEsol": 2.74, "RPBE": 2.58}, "substitution_energy_eV": {"r²SCAN": 0.29, "PBEsol": 0.33, "RPBE": 0.32}, "binding_to_the_vacancy_eV": {"r²SCAN": 0.03, "PBEsol": 0.06, "RPBE": 0.06}, "activation_over_the_host's_own_atom_eV": {"r²SCAN": 0.61, "PBEsol": 0.57, "RPBE": 0.66}, "barrier_of_the_host's_own_atom_eV": {"r²SCAN": 2.12, "PBEsol": 2.13, "RPBE": 1.87}, "vacancy's_formation_energy_with_no_guest_eV": {"r²SCAN": 0.81, "PBEsol": 0.81, "RPBE": 0.8}, "log10_of_the_hop's_rate_per_s": {"100 °C": {"r²SCAN": -24.4, "PBEsol": -24.4, "RPBE": -22.1, "spread": 2.3}, "400 °C": {"r²SCAN": -7.5, "PBEsol": -7.5, "RPBE": -6.3, "spread": 1.2}}, "in_r²SCAN": {"with_no_vacancy": {"distance_from_the_site_Å": 0.6, "neighbours": {"Ni": {"count": 6, "shortest_Å": 2.39, "mean_Å": 2.54}, "Ta": {"count": 7, "shortest_Å": 2.76, "mean_Å": 3.02}}, "charge_e": 1.24, "volume_Å³": 9.9, "moment_μB": 0.0}, "at_the_start": {"neighbours": {"Ni": {"count": 5, "shortest_Å": 2.35, "mean_Å": 2.52}, "Ta": {"count": 7, "shortest_Å": 2.74, "mean_Å": 2.99}}, "charge_e": 1.14, "volume_Å³": 10.6, "moment_μB": 0.0, "atoms_near": "Ni -1.35 1.77 -0.74; Ni 1.33 -1.62 -1.25; Ni -2.24 0.21 1.00; Ni -1.30 0.00 -2.33; Ni 2.63 0.33 -0.37; Ta -0.45 1.42 2.30; Ta 1.25 1.02 -2.29; Ta 1.79 -1.76 1.37; Ta -0.97 -2.66 -0.79; Ta -0.92 -2.00 2.15; Ta 1.00 3.06 0.04; Ta 2.31 1.40 1.93"}, "at_the_top": {"neighbours": {"Ni": {"count": 2, "shortest_Å": 2.63, "mean_Å": 2.78}, "Ta": {"count": 8, "shortest_Å": 2.39, "mean_Å": 2.74}}, "charge_e": 0.68, "volume_Å³": 11.6, "moment_μB": 0.0, "atoms_near": "Ta -0.95 2.11 -0.62; Ta 1.64 -1.77 -1.02; Ni -1.86 -0.25 -1.84; Ta -0.24 -0.56 2.57; Ta -1.25 -2.32 -0.09; Ta 2.09 1.64 -0.70; Ta -2.71 -0.30 0.95; Ta 2.47 -0.29 1.53; Ni 0.85 -2.49 1.31; Ta 0.75 2.16 2.03; Ni -1.76 1.85 2.13"}, "moving_most_across_the_top": "the guest", "at_the_end": {"neighbours": {"Ni": {"count": 3, "shortest_Å": 2.73, "mean_Å": 2.89}, "Ta": {"count": 8, "shortest_Å": 2.43, "mean_Å": 2.69}}, "charge_e": 0.65, "volume_Å³": 11.3, "moment_μB": 0.0}, "jump_Å": 2.68, "neighbours_left_behind": 7, "other_atoms_that_moved_over_1_Å": ["Ni 1.1"], "band": [[0.0, 0.0], [0.2, 0.05], [0.4, 0.32], [0.7, 0.96], [1.2, 1.66], [1.7, 2.24], [2.1, 2.61], [2.4, 2.71], [2.7, 2.68]], "moved_with_spin": false, "rise_in_the_cell's_pressure_from_start_to_top_GPa": 0.88, "estimated_change_at_a_relaxed_volume_eV": {"barrier": 0.01}}, "notes_on_the_results": {"doubts": ["The end lies under 0.05 eV below the top, on the band or in the single points, so the guest may fall straight back."]}}, {"hop": 3, "cell": 2, "between_sites_of": "Ta", "barrier_eV": {"r²SCAN": 0.16, "PBEsol": 0.1, "RPBE": 0.14}, "end_over_start_eV": {"r²SCAN": -0.2, "PBEsol": -0.24, "RPBE": -0.19}, "substitution_energy_eV": {"r²SCAN": -0.38, "PBEsol": -0.39, "RPBE": -0.34}, "binding_to_the_vacancy_eV": {"r²SCAN": 0.03, "PBEsol": 0.01, "RPBE": 0.03}, "activation_over_the_host's_own_atom_eV": {"r²SCAN": -0.11, "PBEsol": -0.09, "RPBE": -0.14}, "barrier_of_the_host's_own_atom_eV": {"r²SCAN": 0.25, "PBEsol": 0.17, "RPBE": 0.26}, "vacancy's_formation_energy_with_no_guest_eV": {"r²SCAN": 1.51, "PBEsol": 1.63, "RPBE": 1.46}, "log10_of_the_hop's_rate_per_s": {"100 °C": {"r²SCAN": 10.7, "PBEsol": 11.5, "RPBE": 10.9, "spread": 0.8}, "400 °C": {"r²SCAN": 11.9, "PBEsol": 12.4, "RPBE": 12.1, "spread": 0.5}}, "in_r²SCAN": {"with_no_vacancy": {"distance_from_the_site_Å": 0.0, "neighbours": {"Ni": {"count": 4, "shortest_Å": 2.4, "mean_Å": 2.66}, "Ta": {"count": 10, "shortest_Å": 2.56, "mean_Å": 3.03}}, "charge_e": 1.14, "volume_Å³": 10.3, "moment_μB": 0.0}, "at_the_start": {"neighbours": {"Ni": {"count": 4, "shortest_Å": 2.42, "mean_Å": 2.64}, "Ta": {"count": 8, "shortest_Å": 2.81, "mean_Å": 3.05}}, "charge_e": 1.27, "volume_Å³": 11.3, "moment_μB": 0.0, "atoms_near": "Ni -1.86 1.26 -0.88; Ni -1.11 -2.16 0.23; Ni 2.08 1.76 -0.02; Ta -0.14 2.80 0.19; Ta 1.03 -2.14 -1.64; Ta 2.89 -0.59 0.03; Ni -2.21 1.41 1.45; Ta -1.34 -0.74 2.63; Ta 1.19 -2.25 1.69; Ta -1.75 -1.37 -2.21; Ta 1.32 0.33 2.87; Ta -3.25 -0.69 0.08"}, "at_the_top": {"neighbours": {"Ni": {"count": 6, "shortest_Å": 2.38, "mean_Å": 2.88}, "Ta": {"count": 9, "shortest_Å": 2.71, "mean_Å": 3.27}}, "charge_e": 1.24, "volume_Å³": 11.7, "moment_μB": 0.0, "atoms_near": "Ni -2.09 1.12 -0.13; Ni 1.93 1.60 0.68; Ta 0.89 -2.35 -1.01; Ni -1.28 -2.25 0.91; Ta -0.32 2.61 0.95; Ta 2.74 -0.77 0.72; Ta -1.94 -1.59 -1.54; Ni -1.66 0.58 -2.59; Ni 1.98 -0.34 -2.51; Ni -0.99 2.67 -1.53; Ta 0.99 -2.39 2.31; Ni -0.04 -1.08 -3.36; Ni -2.47 1.36 2.18"}, "moving_most_across_the_top": "the guest", "at_the_end": {"neighbours": {"Ni": {"count": 7, "shortest_Å": 2.48, "mean_Å": 2.72}, "Ta": {"count": 6, "shortest_Å": 2.74, "mean_Å": 2.96}}, "charge_e": 1.3, "volume_Å³": 10.8, "moment_μB": 0.0}, "jump_Å": 1.64, "neighbours_left_behind": 6, "other_atoms_that_moved_over_1_Å": [], "band": [[0.0, 0.0], [0.3, 0.07], [0.7, 0.13], [1.0, 0.08], [1.3, -0.05], [1.5, -0.17], [1.6, -0.2]], "moved_with_spin": false, "rise_in_the_cell's_pressure_from_start_to_top_GPa": -0.18, "estimated_change_at_a_relaxed_volume_eV": {"barrier": -0.01}}}, {"hop": 4, "cell": 3, "between_sites_of": "Ta", "barrier_eV": {"r²SCAN": 0.1, "PBEsol": 0.06, "RPBE": 0.09}, "end_over_start_eV": {"r²SCAN": -0.78, "PBEsol": -0.8, "RPBE": -0.74}, "substitution_energy_eV": {"r²SCAN": -0.37, "PBEsol": -0.37, "RPBE": -0.34}, "binding_to_the_vacancy_eV": {"r²SCAN": 0.16, "PBEsol": 0.14, "RPBE": 0.16}, "activation_over_the_host's_own_atom_eV": {"r²SCAN": -0.21, "PBEsol": -0.18, "RPBE": -0.24}, "barrier_of_the_host's_own_atom_eV": {"r²SCAN": 0.15, "PBEsol": 0.1, "RPBE": 0.17}, "vacancy's_formation_energy_with_no_guest_eV": {"r²SCAN": 2.99, "PBEsol": 3.06, "RPBE": 2.75}, "log10_of_the_hop's_rate_per_s": {"100 °C": {"r²SCAN": 11.5, "PBEsol": 12.1, "RPBE": 11.6, "spread": 0.6}, "400 °C": {"r²SCAN": 12.4, "PBEsol": 12.7, "RPBE": 12.4, "spread": 0.3}}, "in_r²SCAN": {"with_no_vacancy": {"distance_from_the_site_Å": 0.0, "neighbours": {"Ni": {"count": 6, "shortest_Å": 2.46, "mean_Å": 2.72}, "Ta": {"count": 8, "shortest_Å": 2.7, "mean_Å": 2.99}}, "charge_e": 1.2, "volume_Å³": 10.2, "moment_μB": 0.2, "cell's_moment_μB": 0.6}, "at_the_start": {"neighbours": {"Ni": {"count": 5, "shortest_Å": 2.39, "mean_Å": 2.54}, "Ta": {"count": 7, "shortest_Å": 2.93, "mean_Å": 3.14}}, "charge_e": 1.37, "volume_Å³": 11.2, "moment_μB": 0.0, "atoms_near": "Ni 0.91 1.53 1.58; Ni -1.71 -0.81 -1.71; Ni -0.22 -2.48 -0.59; Ni -0.11 0.88 -2.43; Ni 0.28 2.55 -0.61; Ta 1.64 -2.04 1.33; Ta -2.14 1.87 -1.15; Ta -1.54 1.92 1.83; Ta -3.01 -0.38 0.53; Ta 0.27 -0.18 3.21; Ta 0.39 -1.44 -2.88; Ta -1.14 -2.58 1.78; Ni 2.16 -2.39 -1.25"}, "at_the_top": {"neighbours": {"Ni": {"count": 7, "shortest_Å": 2.38, "mean_Å": 2.74}, "Ta": {"count": 9, "shortest_Å": 2.84, "mean_Å": 3.42}}, "charge_e": 1.4, "volume_Å³": 11.6, "moment_μB": 0.0, "atoms_near": "Ni 0.29 1.51 1.81; Ni -0.68 0.86 -2.23; Ni -0.32 2.55 -0.37; Ni -0.82 -2.45 -0.35; Ni -2.29 -0.78 -1.48; Ta 1.06 -2.11 1.58; Ni 1.55 -2.42 -1.02; Ta -0.25 -1.48 -2.68; Ni 2.23 2.27 0.56; Ta -2.70 1.84 -0.93; Ta 2.58 0.28 2.25; Ta -0.33 -0.20 3.43; Ta -2.14 1.85 2.03; Ni 3.22 -1.36 0.54"}, "moving_most_across_the_top": "the guest", "at_the_end": {"neighbours": {"Ni": {"count": 8, "shortest_Å": 2.53, "mean_Å": 2.69}, "Ta": {"count": 6, "shortest_Å": 3.07, "mean_Å": 3.19}}, "charge_e": 1.43, "volume_Å³": 10.9, "moment_μB": 0.0}, "jump_Å": 2.09, "neighbours_left_behind": 7, "other_atoms_that_moved_over_1_Å": [], "band": [[0.0, 0.0], [0.3, 0.03], [0.7, 0.09], [0.9, 0.03], [1.5, -0.38], [1.9, -0.74], [2.1, -0.82]], "moved_with_spin": false, "rise_in_the_cell's_pressure_from_start_to_top_GPa": -0.17, "estimated_change_at_a_relaxed_volume_eV": {"barrier": -0.01}}}], "run_times": ["r²SCAN relaxations and elastic bands in our DFT code, for a hop into a vacancy, 7 runs (99 atoms): 26 to 48 s each on one H100.", "searches for lower electronic states, and single points in r²SCAN, PBEsol and RPBE, in our DFT code, 6 runs (99 to 100 atoms): 58 to 183 s each on one H200.", "a search for paths on the learned potential PET-MAD-S 1.6, 4 runs (99 atoms): 66 to 644 s each on 4 vCPUs (AMD EPYC).", "searches for lower electronic states, and single points in r²SCAN, PBEsol and RPBE, in our DFT code, 9 runs (99 to 100 atoms): 55 to 196 s each on one H100.", "r²SCAN relaxations in our DFT code, of a guest on the host's site, 4 runs (100 atoms): 260 to 972 s each on 8 vCPUs (AMD EPYC 9755, Intel Xeon).", "r²SCAN relaxations and elastic bands in our DFT code, for a hop into a vacancy (99 atoms): 27 s on one H200.", "r²SCAN relaxation of an element's crystal in our DFT code, 3 runs (1 to 2 atoms): 7 to 12 s each on 8 vCPUs (AMD EPYC).", "PBEsol relaxation of an element's crystal in our DFT code, 3 runs (1 to 2 atoms): 7 to 8 s each on 8 vCPUs (AMD EPYC).", "RPBE relaxation of an element's crystal in our DFT code, 3 runs (1 to 2 atoms): 8 to 9 s each on 8 vCPUs (AMD EPYC)."]}